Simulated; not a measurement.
{"formula": "AlP", "crystal": "AlP", "space_group": "F-43m", "property": "how much a point defect lowers the lattice thermal conductivity", "of": {"defect": "O on P's site", "site": "4c (0.25, 0.25, 0.25)", "charge": 1, "unpaired_electrons": 0, "guest's_distance_from_that_site_in_r²SCAN_Å": 0.51, "masses_amu": {"O": 16.0, "P": 31.0}, "1e20_per_cm3_as_percent_of_the_atoms": 0.2}, "series": ["Defects on P's site in AlP, at a charge of +1, as scatterers of heat", "O on P's site in AlP, at each charge, as a scatterer of heat", "O on P's site in different crystals, at a charge of +1, as a scatterer of heat"], "method": {"programs": "VASP 6.6.1 for the forces, phono3py 4.13 for three-phonon scattering and the Boltzmann equation, FourPhonon 1.3 for four-phonon scattering, and our own scripts for the sum over the three lowest branches, isotope scattering (by Tamura's formula), relaxations, force constants and T-matrix", "steps": ["The defect's spin and starting structure were taken from a separate search of ours in VASP, among several structures.", "It was relaxed in r²SCAN in supercells of 64 and 216 sites, and from r²SCAN's structure in HSE06 and in PBEsol in 64, each at that method's own lattice constants, in a uniform background charge. Since one k-point can distort a defect in the small supercell, r²SCAN relaxed it there with 4 symmetric ones, and the force that one alone then leaves was taken out of the other two methods' relaxations. Its distances and stretching constants are given for the large supercell in r²SCAN, and for the small one in the other two.", "In each of those, force constants were calculated for the guest and its first neighbours, and for any far-moved or spin-bearing atoms and their neighbours, by moves of ±0.02 Å, with symmetry used for equivalent atoms. In r²SCAN's small supercell that was done for the nearest 17 atoms, out to about the second neighbours, and every method takes the outer ones' part from there. HSE06 and PBEsol take the change from the small supercell to the large one from r²SCAN. Further out, to about 11 Å, the change in the force constants comes from the defect's strain and the pure crystal's third-order constants.", "Each phonon's rate of scattering is the T-matrix's, which holds to all orders for one defect in an endless crystal (after Mingo and others, 2010). It's averaged over the defect's orientations, multiplied by the concentration, and added to the phonon's other rates. A rate that is given for a frequency is a weighted mean over the phonons within about 12% of it, each scaled to it as the fourth power (or within about 20% and as the square, for the pure crystal's). So near a sharp resonance it can be far from the rate at that very frequency. Mass and bonds interfere, so their separate parts don't add up to the whole. A resonance here is a frequency at which one scattering channel's phase shift rises through an odd multiple of π/2, where that channel scatters as strongly as it can. It may be sharp or very broad, and is counted only if the shift goes on by at least 0.1π before it falls back. The shifts are found with the crystal's spectrum smoothed over about 0.2% of its highest frequency, so a resonance that needs a sharper feature of that spectrum, such as a flat band's edge, isn't counted. In 200 tests on coarser grids of frequencies and wavevectors, 96% gave the same result within 3%. In the others the lowest resonance moved by up to 60%, or was found on only one grid.", "The pure crystal was relaxed in each method, at 0 K and with no thermal expansion. HSE06's was relaxed in r²SCAN with the hybrid's change in the forces and stress added, as found in a supercell of 64 atoms.", "Its harmonic force constants come from moving each atom by ±0.02 Å, in r²SCAN in a supercell of 216 atoms. HSE06's and PBEsol's are those, plus the method's own difference from r²SCAN in 64 atoms. Each supercell has one k-point, away from Γ, and a cutoff of 420 eV. The dipoles' long-range part has VASP's Born charges in PBEsol, and the electronic permittivity in r²SCAN from our DFT code. It's multiplied by 1.00 in HSE06 and 0.90 in PBEsol, as fitted to their distant force constants.", "Its third- and fourth-order constants were fitted to the forces in small, randomly shaken supercells, in r²SCAN and in PBEsol. HSE06 has no fit of its own. It takes r²SCAN's, with the third order multiplied by 1.00, the ratio of the two methods' cubic forces in one shaken supercell.", "The conductivity is the lattice's alone, with three-phonon, four-phonon and natural isotope scattering, and is a mean over directions unless one is named. Relaxation times were summed over a mesh of 29,791 wavevectors, except in the three lowest branches, which our own script summed over 6,000 distinct ones that crowd towards Γ. There the three- and four-phonon rates are interpolated, with the three-phonon ones near Γ calculated on meshes two and four times as fine. For longer waves than were calculated, both are taken to fall as the square of the frequency. What the full solution of the Boltzmann equation adds to the relaxation times' result was taken from a mesh of 9,261 wavevectors, and the tunnelling between branches was added."], "known_error": "This method missed our pass mark against measurements at 300 K. For 11 impurities that give few free carriers, r²SCAN's added thermal resistivity is typically off by a factor of 1.6, either way, where the mark was 1.5. The worst three are off by 2.5 to 3, and the conductivity itself typically by 22%. Of 21 pairs of their samples that differ clearly, 15 are in the right order. A twelfth impurity gave no result. It's much worse for dopants that give free carriers. For five in Si, 3C-SiC and GaN, the measured added resistivity is typically four times r²SCAN's, and can be far more, probably because the carriers' own scattering is left out. So these values aren't those of a crystal with that many free carriers. The change in the force constants is cut off beyond the nearest atoms, in every method alike. Against r²SCAN's own forces for a frozen sound wave, on ten dopants, that put the bonds' part of the scattering off by about 10% in the middle of the acoustic band, and by a typical factor of 1.5 (2.7 at worst) at the lowest frequencies tested, either way. Against published calculations of 12 defects, r²SCAN's added resistivity is within 40% for nine. For three shallow dopants it's about two to four times smaller than theirs, which we haven't explained."}, "results": {"r²SCAN": {"mean_conductivity_at_300_K_without_free_carriers_W_per_m_K": {"pure": 107, "1e17 per cm³": 107, "1e18 per cm³": 106, "1e19 per cm³": 93.3, "1e20 per cm³": 52.5, "1e21 per cm³": 20.3}, "defects_per_cm3_that_lower_it_by": {"a tenth": 7.2e+18, "half": 9.4e+19}, "with_1e20_defects_per_cm3": {"fall_at_300_K_percent": 51, "added_thermal_resistivity_at_300_K_m_K_per_kW": 9.8, "conductivity_at_300_K_with_part_of_the_scattering_W_per_m_K": {"the change of mass alone": 96.3, "the change of the bonds alone": 51.9}, "other_conductivities_W_per_m_K": {"at 200 K": {"pure": 195, "with_defects": 75.1}, "at 400 K": {"pure": 73.8, "with_defects": 41.5}, "at 600 K": {"pure": 44.3, "with_defects": 29.6}, "with boundaries that limit free paths to 20 nm, at 300 K": {"pure": 14.5, "with_defects": 10.5}, "with boundaries that limit free paths to 100 nm, at 300 K": {"pure": 37.5, "with_defects": 20.4}, "with boundaries that limit free paths to 1000 nm, at 300 K": {"pure": 76.3, "with_defects": 34.5}}, "below_which_half_of_the_heat_is_carried_by_relaxation_times_at_300_K": {"frequency_THz": {"pure": 3.4}, "free_path_nm": {"pure": 190}}, "mean_scattering_rates_of_phonons_at_300_K_per_ns": {"1 THz": {"by_the_defects": 0.16, "by_their_mass_alone": 0.01, "by_their_bonds_alone": 0.16, "in_the_pure_crystal": 2.7}, "1.5 THz": {"by_the_defects": 1.0, "by_their_mass_alone": 0.053, "by_their_bonds_alone": 0.99, "in_the_pure_crystal": 5.5}, "2 THz": {"by_the_defects": 4.3, "by_their_mass_alone": 0.18, "by_their_bonds_alone": 4.4, "in_the_pure_crystal": 6.9}, "3 THz": {"by_the_defects": 51, "by_their_mass_alone": 1.2, "by_their_bonds_alone": 61, "in_the_pure_crystal": 25}, "4 THz": {"by_the_defects": 86, "by_their_mass_alone": 5.7, "by_their_bonds_alone": 82, "in_the_pure_crystal": 40}, "6 THz": {"by_the_defects": 110, "by_their_mass_alone": 15, "by_their_bonds_alone": 110, "in_the_pure_crystal": 56}}}, "lowest_resonance": {"frequency_THz": 6.5}, "the_guest's_neighbours": [{"to": "3 Al", "distance_Å": 1.93, "stretching_constant_eV_per_Å2": 3.6}, {"to": "1 Al", "distance_Å": 3.42, "stretching_constant_eV_per_Å2": -0.8}], "P's_neighbours_in_the_pure_crystal": [{"to": "4 Al", "distance_Å": 2.37, "stretching_constant_eV_per_Å2": 6.3}], "principal_stiffnesses_against_moving_that_atom_alone_eV_per_Å2": {"O": [5.9, 11.2, 11.2], "P in the pure crystal": [12.5, 12.5, 12.5]}}, "HSE06": {"mean_conductivity_at_300_K_without_free_carriers_W_per_m_K": {"pure": 107, "1e17 per cm³": 107, "1e18 per cm³": 105, "1e19 per cm³": 92.4, "1e20 per cm³": 51.7, "1e21 per cm³": 20.1}, "defects_per_cm3_that_lower_it_by": {"a tenth": 6.9e+18, "half": 9.1e+19}, "with_1e20_defects_per_cm3": {"fall_at_300_K_percent": 52, "added_thermal_resistivity_at_300_K_m_K_per_kW": 10, "conductivity_at_300_K_with_part_of_the_scattering_W_per_m_K": {"the change of mass alone": 96.3, "the change of the bonds alone": 51.2}, "other_conductivities_W_per_m_K": {"at 200 K": {"pure": 194, "with_defects": 74.0}, "at 400 K": {"pure": 73.2, "with_defects": 40.9}, "at 600 K": {"pure": 44.3, "with_defects": 29.3}, "with boundaries that limit free paths to 20 nm, at 300 K": {"pure": 14.3, "with_defects": 10.3}, "with boundaries that limit free paths to 100 nm, at 300 K": {"pure": 36.7, "with_defects": 19.9}, "with boundaries that limit free paths to 1000 nm, at 300 K": {"pure": 75.0, "with_defects": 33.7}}, "below_which_half_of_the_heat_is_carried_by_relaxation_times_at_300_K": {"frequency_THz": {"pure": 3.2}, "free_path_nm": {"pure": 220}}, "mean_scattering_rates_of_phonons_at_300_K_per_ns": {"1 THz": {"by_the_defects": 0.17, "by_their_mass_alone": 0.01, "by_their_bonds_alone": 0.16, "in_the_pure_crystal": 2.7}, "1.5 THz": {"by_the_defects": 1.1, "by_their_mass_alone": 0.054, "by_their_bonds_alone": 1.1, "in_the_pure_crystal": 5.5}, "2 THz": {"by_the_defects": 4.6, "by_their_mass_alone": 0.18, "by_their_bonds_alone": 4.8, "in_the_pure_crystal": 6.8}, "3 THz": {"by_the_defects": 57, "by_their_mass_alone": 1.2, "by_their_bonds_alone": 68, "in_the_pure_crystal": 24}, "4 THz": {"by_the_defects": 86, "by_their_mass_alone": 5.9, "by_their_bonds_alone": 82, "in_the_pure_crystal": 42}, "6 THz": {"by_the_defects": 110, "by_their_mass_alone": 15, "by_their_bonds_alone": 120, "in_the_pure_crystal": 55}}}, "lowest_resonance": {"frequency_THz": 6.4}, "the_guest's_neighbours": [{"to": "3 Al", "distance_Å": 1.93, "stretching_constant_eV_per_Å2": 3.3}, {"to": "1 Al", "distance_Å": 3.44, "stretching_constant_eV_per_Å2": -0.7}], "P's_neighbours_in_the_pure_crystal": [{"to": "4 Al", "distance_Å": 2.37, "stretching_constant_eV_per_Å2": 6.5}], "principal_stiffnesses_against_moving_that_atom_alone_eV_per_Å2": {"O": [5.9, 11.3, 11.3], "P in the pure crystal": [12.7, 12.7, 12.7]}}, "PBEsol": {"mean_conductivity_at_300_K_without_free_carriers_W_per_m_K": {"pure": 84.3, "1e17 per cm³": 84.1, "1e18 per cm³": 82.7, "1e19 per cm³": 72.7, "1e20 per cm³": 42.9, "1e21 per cm³": 17.2}, "defects_per_cm3_that_lower_it_by": {"a tenth": 6.6e+18, "half": 1.1e+20}, "with_1e20_defects_per_cm3": {"fall_at_300_K_percent": 49, "added_thermal_resistivity_at_300_K_m_K_per_kW": 11, "conductivity_at_300_K_with_part_of_the_scattering_W_per_m_K": {"the change of mass alone": 78.3, "the change of the bonds alone": 42.6}, "other_conductivities_W_per_m_K": {"at 200 K": {"pure": 153, "with_defects": 62.0}, "at 400 K": {"pure": 57.6, "with_defects": 33.5}, "at 600 K": {"pure": 34.6, "with_defects": 23.5}, "with boundaries that limit free paths to 20 nm, at 300 K": {"pure": 12.0, "with_defects": 8.88}, "with boundaries that limit free paths to 100 nm, at 300 K": {"pure": 28.6, "with_defects": 16.6}, "with boundaries that limit free paths to 1000 nm, at 300 K": {"pure": 57.2, "with_defects": 27.6}}, "below_which_half_of_the_heat_is_carried_by_relaxation_times_at_300_K": {"frequency_THz": {"pure": 2.6}, "free_path_nm": {"pure": 310}}, "mean_scattering_rates_of_phonons_at_300_K_per_ns": {"1 THz": {"by_the_defects": 0.26, "by_their_mass_alone": 0.013, "by_their_bonds_alone": 0.25, "in_the_pure_crystal": 3.0}, "1.5 THz": {"by_the_defects": 1.7, "by_their_mass_alone": 0.068, "by_their_bonds_alone": 1.7, "in_the_pure_crystal": 6.0}, "2 THz": {"by_the_defects": 8.4, "by_their_mass_alone": 0.24, "by_their_bonds_alone": 9.0, "in_the_pure_crystal": 7.8}, "3 THz": {"by_the_defects": 84, "by_their_mass_alone": 2.1, "by_their_bonds_alone": 85, "in_the_pure_crystal": 37}, "4 THz": {"by_the_defects": 90, "by_their_mass_alone": 9.3, "by_their_bonds_alone": 86, "in_the_pure_crystal": 71}, "6 THz": {"by_the_defects": 110, "by_their_mass_alone": 20, "by_their_bonds_alone": 120, "in_the_pure_crystal": 87}}}, "lowest_resonance": {"frequency_THz": 5.9}, "the_guest's_neighbours": [{"to": "3 Al", "distance_Å": 1.93, "stretching_constant_eV_per_Å2": 3.7}, {"to": "1 Al", "distance_Å": 3.4, "stretching_constant_eV_per_Å2": -0.7}], "P's_neighbours_in_the_pure_crystal": [{"to": "4 Al", "distance_Å": 2.37, "stretching_constant_eV_per_Å2": 6.3}], "principal_stiffnesses_against_moving_that_atom_alone_eV_per_Å2": {"O": [5.1, 10.9, 10.9], "P in the pure crystal": [11.8, 11.8, 11.8]}}}, "agreement": "At 300 K, 1e20 of these defects per cm³ lower the mean conductivity by 51% in r²SCAN, 52% in HSE06 and 49% in PBEsol. So the methods agree closely on the added resistivity, whose largest value is 1.17 times the smallest. Beside that of the P that it replaces, the guest's mean stiffness is 25% lower in r²SCAN, 25% lower in HSE06 and 24% lower in PBEsol. In every method the change of the bonds alone scatters more than that of mass. The lowest resonance is at 6.5 THz in r²SCAN, 6.4 THz in HSE06 and 5.9 THz in PBEsol.", "structure": {"host": {"cell_in_Å": {"r²SCAN": {"a": 5.473}, "HSE06": {"a": 5.47}, "PBEsol": {"a": 5.471}}, "sites_in_r²SCAN": [["Al", "4a", 0.0, 0.0, 0.0], ["P", "4c", 0.25, 0.25, 0.25]], "starting_structure": "a measured one from the Crystallography Open Database"}, "the_guest's_place_in_r²SCAN_as_fractions_of_the_cell": [0.196, 0.196, 0.304], "nearby_atoms_in_r²SCAN_in_Å_from_the_guest_with_x_along_a_and_y_in_the_plane_of_a_and_b": [["O", 0.0, 0.0, 0.0], ["Al", -0.96, -0.96, -1.38], ["Al", 1.38, -0.96, 0.96], ["Al", -0.96, 1.38, 0.96], ["Al", 1.97, 1.97, -1.97], ["P", -2.43, -2.43, -0.26], ["P", 0.26, -2.43, 2.43], ["P", -2.43, 0.26, 2.43], ["P", -2.34, 0.29, -2.92], ["P", 2.92, 0.29, 2.34], ["P", 2.92, -2.34, -0.29], ["P", 0.29, -2.34, -2.92], ["P", -2.34, 2.92, -0.29], ["P", 0.29, 2.92, 2.34], ["Al", -1.1, -3.83, 1.1], ["Al", -1.1, -1.1, 3.83], ["Al", -3.83, -1.1, 1.1]]}, "notes": {"on all the methods": ["These values are for this defect alone, spread at random, with no clusters or precipitates. The higher concentrations may be far more than the crystal can dissolve.", "A charged defect comes with free carriers or with other defects that balance its charge, and their own scattering is left out, as is any heat that carriers conduct. For a shallow dopant, the free carriers can scatter more than the dopant does.", "The charge's pull on the ions is included only within the supercell. In 16 tests in r²SCAN, carrying it on to 11 Å by Coulomb's law typically raised the added resistivity by about 10% (from −4 to +21%), so it's probably a little low here, unless other charges screen that pull. The rates at the lowest frequencies typically rose by half, and at most nearly threefold, while some others fell. In 56 more tests it moved the lowest resonance by over 10% in about a tenth, and at most by a factor of two.", "In r²SCAN the guest has moved 0.5 Å off the site of the P that it replaces, so it isn't a plain substitution.", "Spin–orbit coupling is left out.", "In r²SCAN, the added resistivity at 1e20 per cm³ changes by 0.14% without the finest mesh of wavevectors, by relaxation times, and by under 0.1% if the second neighbours' own force constants come from the strain alone.", "The pure crystal's own force constants and scattering rates were calculated once beforehand, in 86 core-hours, which the runs below leave out.", "VASP prints its BRMIX warning once in a charged cell's first, rough run, since that starts from neutral atoms' density. That one is harmless."]}, "run_times": ["r²SCAN relaxation in VASP, 2 runs (64 to 216 atoms): 294 to 1,120 s each on 32 vCPUs (AMD EPYC, Intel Xeon).", "r²SCAN relaxation in VASP (64 atoms): 38 s on 16 vCPUs (AMD EPYC).", "r²SCAN force constants in VASP (64 atoms): 1,218 s on 16 vCPUs (AMD EPYC).", "the change in the force constants, and the supercell's stability, 4 runs: 1 to 2 s each on 4 vCPUs (AMD EPYC, Intel Xeon).", "r²SCAN force constants in VASP, 4 runs (216 atoms): 1,037 to 1,851 s each on 32 vCPUs (AMD EPYC, Intel Xeon).", "the T-matrix, and the Boltzmann equation in phono3py, 3 runs: 405 to 506 s each on 16 vCPUs (AMD EPYC).", "the scattering's phase shifts, for any resonances, 3 runs: 79 to 98 s each on 16 vCPUs (AMD EPYC).", "HSE06 relaxation in VASP (64 atoms): 225 s on 16 vCPUs (Intel Xeon).", "HSE06 force constants in VASP (64 atoms): 1,555 s on 16 vCPUs (Intel Xeon).", "PBEsol relaxation in VASP (64 atoms): 62 s on 16 vCPUs (AMD EPYC).", "PBEsol force constants in VASP (64 atoms): 247 s on 16 vCPUs (AMD EPYC)."]}